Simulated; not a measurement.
{"formula": "HoCu2Ge2", "space_group": "I4/mmm", "property": "relaxed structure and formation energy", "method": {"name": "r²SCAN", "program": "our DFT code", "known_error": "On compounds of trivalent lanthanides with 4f in the core in our tests, it missed measured volumes by 1.5% and five formation enthalpies by 0.1 eV per atom on average. Its competing phases and elements may have used one too. Put on one zero, their energies agreed within 0.13 meV per atom in nine of ten, but about one magnetic run in fifty ended in another state."}, "notes": ["A learned potential took the relaxation's first steps, and DFT finished it. No distortion of lower symmetry was looked for, except any that an order of spins or orbitals brings, so the crystal may be unstable against one.", "The hull is built from a list of measured and predicted phases of these elements, in the same method. Most of those were relaxed by a learned potential and then loosely by DFT, which in a few left the potential's cell as it was.", "The states at the Fermi level are averaged over about 0.1 eV.", "The formation energy is relative to hcp Ho (taken without spin, though weak 5d moments would lower it by about 20 meV per atom), fcc Cu and diamond Ge.", "Our list of phases has no other structure of this formula, so none was compared.", "Ho is calculated as trivalent, with its 4f electrons held in the core, so their moment and levels are left out. Its PAW file is pslibrary's, regenerated with an added f projector that was set by agreement with VASP.", "Holding 4f in the core leaves false steps in formation energy from one lanthanide to the next. The energy above the hull mostly cancels these steps. A frozen 4f shell overstates the lanthanides' contraction. In our r²SCAN tests against measured cells, insulators' volumes were typically 2% too large with Pr or Nd and 1 to 2% too small with Dy to Tm, against 0.5% too large with Y, La or Lu."], "structure": {"cell": {"a": 4.007, "c": 10.257}, "sites": [["Ho", "2a", 0, 0, 0], ["Cu", "4d", 0, 0.5, 0.25], ["Ge", "4e", 0, 0, 0.3813]], "relaxed_in": "r²SCAN", "before_relaxation": {"source": "a calculated one from the Materials Project", "space_group": "I4/mmm", "cell": {"a": 4.004, "c": 10.275}, "sites": [["Ho", "2a", 0, 0, 0], ["Cu", "4d", 0, 0.5, 0.25], ["Ge", "4e", 0, 0, 0.3813]]}}, "values": {"formation_energy_eV_per_atom": -0.544, "energy_above_hull_meV_per_atom": 0, "band_gap_eV": 0.0, "states_at_fermi_level_per_eV_per_atom": 0.21, "unenhanced_sommerfeld_coefficient_mJ_per_K2_per_mol_of_atoms": 0.49, "density_g_per_cm3": 8.82, "volume_Å3_per_atom": 16.47, "magnetic_order_without_4f_moments": "none", "dimensions_of_bonding": 3, "is_polar": false, "nearest_neighbours_Å": {"Cu–Ge": 2.41, "Ho–Ge": 3.08}, "neighbours": {"Ho": "8 Ge at 3.08 Å and 8 Cu at 3.25 Å", "Cu": "4 Ge at 2.41 Å, 4 Cu at 2.83 Å and 4 Ho at 3.25 Å", "Ge": "4 Cu at 2.41 Å, 1 Ge at 2.44 Å and 4 Ho at 3.08 Å"}, "lowest_mixture_of_other_formulas": [{"formula": "Ho3Cu4Ge4", "space_group": "Immm", "share_of_atoms": 0.733, "formation_energy_eV_per_atom": -0.699, "structure_is_from": "the Materials Project"}, {"formula": "Cu", "share_of_atoms": 0.133}, {"formula": "Ge", "share_of_atoms": 0.133}], "energy_above_that_mixture_meV_per_atom": -32}, "measured": ["The measured magnetic order is antiferromagnetic, by neutron diffraction (quoted by Leciejewicz et al., Journal of Magnetism and Magnetic Materials, 1986). The calculation holds the 4f electrons of Ho in the core, and so leaves out their moments.", "A real order can be non-collinear, or repeat over a longer distance than any of the few arrangements that are calculated."], "notes_on_the_results": {"notes": ["The relaxed crystal is itself among the listed phases, one from the Materials Project, and the Materials Project or the COD lists a sample in its space group.", "No lower state came from starting with parallel spins."]}, "run_times": {"relaxation_and_ground_state": ["The learned potential PET-OMat, first guess at the structure, which DFT may not use (5 atoms): 9 s on 4 vCPUs (AMD EPYC).", "Our DFT code, r²SCAN single point, 5 runs (5 atoms): from 5 s (400 k-points, light settings) to 10 s (128 k-points, spin-polarised) on 4 vCPUs (AMD EPYC), summing to 39 s.", "Our DFT code, r²SCAN relaxation (5 atoms, 512 k-points, 5 steps): 12 s on 4 vCPUs (AMD EPYC).", "Our DFT code, r²SCAN single point with band energies (5 atoms, 512 k-points, bands at 284 k-points): 13 s on 4 vCPUs (AMD EPYC).", "Together these used 4.9 vCPU-minutes."]}}